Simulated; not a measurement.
{"formula": "SrNb4O11", "space_group": "P6_322", "property": "refractive index and optical absorption", "method": {"name": "r²SCAN by independent particles, moved to HSE06's gap, without excitons, local fields, phonons or spin–orbit coupling", "program": "dft", "known_error": "In our tests on 54 crystals with direct gaps over 1.2 eV, it missed the refractive index measured below the gap by 3% on average, while Abbe numbers were about a quarter too high, and absorption near the edge was often only half the measured."}, "notes": ["The onsets share the error of HSE06's gap. In our tests on 35 oxides of early transition metals to which it gave over 4 eV, HSE06's gap was always wider than the measured one, mostly an edge of absorption, by 1.0 eV on average.", "Coordinates of k are in the reciprocal axes of the conventional cell.", "The remaining notes are on the crystal's structure and ground state.", "In a wide-gap oxide of Ti, V, Nb, Ta, Mo or W, the gap in r²SCAN is typically 0 to 15% below the measured edge of absorption, by our tests."], "caution": "Some of these results are doubtful; see the notes after them.", "values": {"refractive_index_at_long_wavelengths": 2.24, "electronic_permittivity": 5.02, "refractive_index_at_589_nm": 2.32, "refractive_index_at_589_nm_by_polarisation": {"across c": 2.29, "along c": 2.38}, "birefringence_at_long_wavelengths": 0.078, "birefringence_at_589_nm": 0.088, "abbe_number": 20, "onset_of_direct_absorption_at_1_per_μm_eV": 4.34, "onset_above_band_gap_eV": 0.14, "onset_of_direct_absorption_at_10_per_μm_eV": 4.58, "direct_absorption_at_589_nm_per_μm": 0, "efficiency_of_an_ideal_solar_cell_0.5_μm_thick_by_direct_absorption_percent": 0.0}, "structure": {"cell": {"a": 6.28, "c": 12.35}, "sites": [["Sr", "2c", "1/3", "2/3", 0.25], ["Nb", "2d", "1/3", "2/3", 0.75], ["Nb", "6g", 0.6446, 0, 0], ["O", "4f", "1/3", "2/3", 0.0346], ["O", "6g", 0.2425, 0, 0], ["O", "12i", 0.0626, 0.4367, 0.6538]], "relaxed_in": "r²SCAN", "starting_structure": "a guess, made by putting other elements into another crystal's structure, and relaxing or resizing it with learned potentials"}, "ground_state": {"method": "r²SCAN", "program": "dft", "energy_above_hull_meV_per_atom": 0, "magnetic_order": "none"}, "notes_on_the_results": {"notes": ["Every transition is moved up by 0.99 eV, which makes the least direct gap 4.33 eV, as in HSE06. The band gap in HSE06 is 4.21 eV, and without phonons nothing is absorbed between the two.", "The transition across r²SCAN's least direct gap, at a point near k = (0, 0, 0.25), is weak: its Kane energy 2|p|²/m is 0.18 eV, as a mean over polarisations (0.01 across c and 0.53 along c). That is summed over the 2 transitions within about 0.03 eV of the lowest. The first transition at that point whose mean Kane energy is 1 eV or more lies 0.94 eV higher.", "The polarisations' onsets lie close together: their spread, from where one reaches 1 per μm to where all do, is 0.04 eV.", "Up to 11 eV, the mean ε₂, smoothed, has peaks of 9.6 at 5.3 eV and 4.6 at 8.0 eV.", "Spin–orbit coupling, which is left out, narrows the band gap by 0.06 eV, and may move the onsets by as much."]}, "run_times": {"this_property": ["HSE06 single point with band energies (32 atoms, 18 k-points, bands at 2 k-points): 51 s on 16 vCPUs (AMD EPYC).", "r²SCAN single point with independent-particle optics, 2 runs (32 atoms, 75 k-points): 66 s (1 k-point for the optics, 100 empty bands) and 16 min (142 empty bands) on 4 vCPUs (AMD EPYC).", "Together these used 84 vCPU-minutes."]}}